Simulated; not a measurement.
{"formula": "Y4ScZn", "space_group": "P4/mmm", "property": "Bader charges", "method": {"name": "r²SCAN, with Bader's analysis of the density", "program": "our DFT code", "known_error": "In our tests on over 100 crystals, our DFT code's and VASP's mean charges of an element differed by 0.01 e in the median, and by about 0.3 e at most, in perchlorates, where our DFT code's match a calculation with all the electrons."}, "notes": ["Sites are numbered by element in the order of the structure's list, and are given only where an element's atoms differ by 0.05 e or more.", "A Bader charge is not an oxidation state: in a salt it's usually smaller, and in an alloy it also counts how the atoms share the space.", "Our own script averages the atoms' charges, and gives any maximum of the density on a bond between two like atoms of a non-metal or metalloid to those atoms.", "The remaining notes are on the crystal's structure and ground state.", "r²SCAN can give a metal moments that are too large, or that the real one lacks, and can choose the wrong order."], "caution": "Some of these results are doubtful; see the notes after them.", "values": {"mean_charges_e": null}, "structure": {"cell": {"a": 3.601, "c": 13.18}, "sites": [["Y", "2g", 0, 0, 0.3656], ["Y", "2h", 0.5, 0.5, 0.1745], ["Sc", "1a", 0, 0, 0], ["Zn", "1d", 0.5, 0.5, 0.5]], "relaxed_in": "r²SCAN", "starting_structure": "a calculated one from the Alexandria database"}, "ground_state": {"method": "r²SCAN", "program": "our DFT code", "energy_above_hull_meV_per_atom": 63, "magnetic_order": "antiferromagnetic"}, "notes_on_the_results": {"notes": ["A run for this analysis departs from the ground state's: a moment differs by 1.44 μB. So one of the two isn't converged, or they are in different states. For that reason its figures, which follow, don't count as the crystal's values.", "Bader charges, in e, as each element's mean: Y +0.67, Sc −0.69 and Zn −1.65.", "The density has maxima away from the nuclei, whose 0.35 electrons per formula unit belong to no atom.", "Where an element's atoms differ, their charges by site are: Y1 +0.90 and Y2 +0.44.", "The atoms' regions have mean volumes, in Å³, of: Y 25.7, Sc 34.3 and Zn 30.4."]}, "run_times": {"this_property": ["Our DFT code, r²SCAN single point with Bader charges, 2 runs (12 atoms, 256 k-points, spin-polarised): 67 s to 6.0 min each on 16 vCPUs (AMD EPYC)."]}}